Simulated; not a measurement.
{"formula": "NaBa2AlP3", "space_group": "C2/m", "property": "electric field gradients and quadrupole couplings", "method": {"name": "r²SCAN+rVV10", "program": "dft", "known_error": "In our tests on 74 crystals, 83 quadrupole couplings of various elements lay typically 10% from the measured ones, and within 25% four times in five, though small ones can be far off."}, "notes": ["The gradients are for atoms at rest. Vzz is the tensor's principal value of largest size. A coupling is the size of eQVzz/h, for the isotope's tabulated quadrupole moment Q (Stone, IAEA, INDC(NDS)-0833, 2021). A site's number counts its element's sites in the structure's order."], "caution": "Some of these results are doubtful; see the notes after them.", "structure": {"cell": {"a": 13.816, "b": 9.311, "c": 12.074, "beta": 107.51}, "sites": [["Na", "4g", 0, 0.2007, 0], ["Na", "4i", 0.1461, 0, 0.2245], ["Ba", "4e", 0.25, 0.25, 0], ["Ba", "4f", 0.25, 0.25, 0.5], ["Ba", "8j", 0.0289, 0.2763, 0.6865], ["Al", "4i", 0.1962, 0, 0.7382], ["Al", "4i", 0.4075, 0, 0.8838], ["P", "4i", 0.085, 0, 0.5191], ["P", "4i", 0.0872, 0, 0.8621], ["P", "4i", 0.4162, 0, 0.0886], ["P", "4i", 0.416, 0, 0.4864], ["P", "8j", 0.1855, 0.302, 0.2267]], "relaxed_in": "r²SCAN+rVV10", "starting_structure": "a guess, made by putting other elements into another crystal's structure, and relaxing or resizing it with learned potentials"}, "values": {"sites": {"Na1": {"Vzz_1e21_V_per_m2": 0.88, "asymmetry": 0.47, "isotope": "23Na", "quadrupole_coupling_size_MHz": 2.2, "highest_NQR_line_MHz": 1.14}, "Na2": {"Vzz_1e21_V_per_m2": 1.64, "asymmetry": 0.84, "isotope": "23Na", "quadrupole_coupling_size_MHz": 4.12, "highest_NQR_line_MHz": 2.29}, "Ba1": {"Vzz_1e21_V_per_m2": -9.22, "asymmetry": 0.16, "isotope": "137Ba", "quadrupole_coupling_size_MHz": 52.6, "highest_NQR_line_MHz": 26.4}, "Ba2": {"Vzz_1e21_V_per_m2": 9.01, "asymmetry": 0.84, "isotope": "137Ba", "quadrupole_coupling_size_MHz": 51.4, "highest_NQR_line_MHz": 28.6}, "Ba3": {"Vzz_1e21_V_per_m2": -12.3, "asymmetry": 0.64, "isotope": "137Ba", "quadrupole_coupling_size_MHz": 70.2, "highest_NQR_line_MHz": 37.4}, "Al1": {"Vzz_1e21_V_per_m2": 1.68, "asymmetry": 0.41, "Vzz_axis": "towards a neighbouring P", "isotope": "27Al", "quadrupole_coupling_size_MHz": 5.96, "highest_NQR_line_MHz": 1.73}, "Al2": {"Vzz_1e21_V_per_m2": -0.87, "asymmetry": 0.35, "Vzz_axis": "at 13° to its shortest bond (to P)", "isotope": "27Al", "quadrupole_coupling_size_MHz": 3.08, "highest_NQR_line_MHz": 0.903}, "P1": {"Vzz_1e21_V_per_m2": 9.56, "asymmetry": 0.75}, "P2": {"Vzz_1e21_V_per_m2": 5.21, "asymmetry": 0.31}, "P3": {"Vzz_1e21_V_per_m2": -2.14, "asymmetry": 0.88}, "P4": {"Vzz_1e21_V_per_m2": 10.8, "asymmetry": 0.1}, "P5": {"Vzz_1e21_V_per_m2": -5.04, "asymmetry": 0.44}}}, "ground_state": {"method": "r²SCAN+rVV10", "program": "dft", "energy_above_hull_meV_per_atom": 0, "magnetic_order": "none"}, "notes_on_the_results": {"notes": ["By Löwdin's projections, Al1's p orbital along the axis of Vzz holds 0.59 electrons, and the two across it 0.62 each on average; Al2's p orbital along the axis of Vzz holds 0.61 electrons, and the two across it 0.63 each on average. These counts move charge from anions to cations, so they compare only between sites with like neighbours, and to about 0.03 electron. In our tests an imbalance of under 0.2 electron followed the gradient poorly.", "Where the asymmetry is near 1, Vzz's sign and axis say little.", "The remaining notes are on the crystal's structure and ground state.", "In r²SCAN+rVV10, a gap as narrow as this crystal's is often half the real one, or less."]}, "run_times": {"this_property": ["r²SCAN+rVV10 single point with electric field gradients (28 atoms, 63 k-points): 21 s on 16 vCPUs (Intel Xeon).", "r²SCAN+rVV10 single point (28 atoms, 63 k-points): 28 s on 16 vCPUs (Intel Xeon).", "Together these used 13 vCPU-minutes."]}}